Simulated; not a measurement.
{"property": "binding energies and charge levels of a defect pair", "host": "rhombohedral LaAlO₃", "formula": "LaAlO3", "space_group": "R-3c", "defect": "Hf on a site of Al next to Hf on a site of Al", "symbol": "Hf_Al–Hf_Al", "method": "The defects' values and the gaps are calculated by DFT, and not measured. The main ones are the hybrid HSE06's, with PBE0's and r²SCAN's beside them where those were obtained. The program is the DFT code, a plane-wave PAW code, at 420 eV, with one mean-value k-point in each supercell. In every functional the cell is held at r²SCAN's lattice, and the host's sites and the distances between them are r²SCAN's. At each charge r²SCAN relaxed many starts in the small cell (sites, bonds made or broken, spins and random moves), and the best of those in the main cell. HSE06 then relaxed the best few at the charges that might be stable, with further starts where a carrier might settle on one atom. PBE0, whose gap is wider, relaxed HSE06's lowest states again. Charged cells have Kumagai and Oba's correction (Phys. Rev. B 89, 195205), by our own code, with the static permittivity. Band edges are the perfect crystal's in the same functional, a hybrid's from a coarse mesh plus r²SCAN's change to a fine one, and they aren't shifted to the measured gap. A hybrid's band edges have the atoms where its own relaxed perfect supercell has them. As a check of the size, r²SCAN's lowest structures were relaxed again in the large cell. There is no spin–orbit coupling, dispersion term or vibrational energy. Each run's spin is collinear and fixed. Open shells with no net spin were tried only on dangling bonds in a covalent crystal, or where some moments had turned over by themselves. Holes on separate anions were mostly tried only with parallel spins, so their net spin is undecided.", "known_error": "Against 60 measured levels of pairs, most of them in Si and none a deep one in an oxide, this method's HSE06 missed by 0.09 eV on average and by at most 0.42, so close levels or spins may be in the wrong order, and 14 of the 60 came out metastable or at or beyond a band's edge. Against 18 measured binding energies HSE06 missed by 0.21 eV on average and by at most 0.74, nearly always binding too strongly. Other functionals' values weren't checked against measurements. Levels in wide-gap oxides and nitrides are probably less sure, since they move with the share of exact exchange. The large cell moved about 95% of r²SCAN's levels and bindings by 0.09 eV or less, though it tends to move a layered host's further. Searching 61 defects again, with three times the random moves, found a lower state in HSE06 for 5 of them, by 0.2 to 0.5 eV, and at 7 of 183 stable charges.", "definitions": "The two parts are nearest neighbours of their kinds of site, and an interstitial lies beside its partner or on an atom beside it. A binding energy is the separate parts' energy less the pair's, so it's positive where they attract. At a fixed charge the parts share it in the cheapest way that their counted states allow, which may leave a hole (h⁺) or an electron (e⁻) to the crystal. At a given Fermi level each has its own stable charge, and electrons come and go at that level. A neutral defect is the lowest of its neutral state and its charged ones with their carriers given to the crystal, at the band's edge or self-trapped. Each charge has the lowest sites, shape and spin that were found for it, so a level may join states on unlike sites. Levels are thermodynamic. Stable charges, structures and unlabelled values are HSE06's. A level at or just beyond an edge is of a localised state, and may lie inside the real gap, above all where HSE06's is too narrow. Another functional's values are for the same charges, from its own valence band, and may lie outside its own gap. They're left out where no such state was obtained in it, or its lowest isn't counted. A state isn't counted if a carrier has over 30% of its weight spread on the far half of the atoms, so shallow, hydrogen-like levels are missing, and such a donor or acceptor shows as charged across the gap. Nor is one in which the host breaks down at an extreme charge, by joining its anions with more holes than the parts bring or by further atoms leaving their sites, though most that have a milder charge's shape do count, as do most pairs with v_O at +2. Such states weren't searched in full. A state's energy is its cell's less the perfect cell's, with its electrons exchanged at the valence band's top and no reservoir for its atoms. Its nearest atoms are in Å from its middle. An atom's moment is the spin in its share of the cell, which can be a neighbour's dangling bond's. A small v is a vacancy.", "notes_with_values_in_HSE06_unless_they_name_another_method": ["Some of these results are doubtful; see the notes after them."], "band_gap_eV": {"HSE06": 5.46, "PBE0": 6.2, "r2SCAN": 4.4}, "binding_energies": {"at_fixed_charge": [{"reaction": "Hf_Al(+1) + Hf_Al(+1) → Hf_Al–Hf_Al(+2)", "binding_eV": {"HSE06": -0.24, "PBE0": -0.24, "r2SCAN": -0.26, "r2SCAN_in_the_large_cell": -0.22}}, {"reaction": "Hf_Al(+1) + Hf_Al(+1) + 2 e⁻ → Hf_Al–Hf_Al(0)", "binding_eV": {"HSE06": 0.89}}, {"reaction": "Hf_Al(+1) + Hf_Al(+1) + 3 e⁻ → Hf_Al–Hf_Al(-1)", "binding_eV": {"HSE06": 0.98}}], "by_fermi_level_in_HSE06": [{"fermi_level": "the valence band's top", "reaction": "Hf_Al(+1) + Hf_Al(+1) → Hf_Al–Hf_Al(+2)", "binding_eV": {"HSE06": -0.24}}, {"fermi_level": "mid-gap", "reaction": "Hf_Al(+1) + Hf_Al(+1) → Hf_Al–Hf_Al(+2)", "binding_eV": {"HSE06": -0.24}}, {"fermi_level": "the conduction band's bottom", "reaction": "Hf_Al(+1) + Hf_Al(+1) + 3 e⁻ → Hf_Al–Hf_Al(-1)", "binding_eV": {"HSE06": 0.98}}], "between_neutral_defects_in_HSE06": {"binding_eV": {"HSE06": 0.89}, "with_their_carriers_in_the_crystal": ["Hf_Al(+1)"]}, "further_apart_in_r2SCAN": {"charge": 2, "about": "Some pairings beyond nearest neighbours, on the nearest pair's kinds of site, each relaxed once at its spin, with no search. A negative energy means that it's bound more strongly.", "pairings": [{"sites_apart_Å": 5.36, "energy_above_the_nearest_pair_eV": {"r2SCAN": -0.12}}, {"sites_apart_Å": 5.37, "energy_above_the_nearest_pair_eV": {"r2SCAN": -0.11}}]}}, "stable_charges_in_HSE06": [2, 0, -1], "charge_transition_levels": [{"transition": "(+2/0)", "above_valence_band_eV": {"HSE06": 4.9, "PBE0": 5.29, "r2SCAN": 4.08, "r2SCAN_in_the_large_cell": 4.1}, "below_conduction_band_in_HSE06_eV": 0.56}, {"transition": "(0/-1)", "above_valence_band_eV": {"HSE06": 5.37, "PBE0": 5.77, "r2SCAN": 4.49, "r2SCAN_in_the_large_cell": 4.51}, "below_conduction_band_in_HSE06_eV": 0.09}], "levels_of_metastable_charges_between": [{"transition": "(+2/+1)", "above_valence_band_eV": {"HSE06": 5.21, "r2SCAN": 4.35}, "below_conduction_band_in_HSE06_eV": 0.25}, {"transition": "(+1/0)", "above_valence_band_eV": {"HSE06": 4.59, "r2SCAN": 3.82}, "below_conduction_band_in_HSE06_eV": 0.87}], "levels_at_or_just_beyond_an_edge_in_HSE06": [{"transition": "(-1/-2)", "above_valence_band_eV": {"HSE06": 5.49, "PBE0": 5.89, "r2SCAN": 4.67, "r2SCAN_in_the_large_cell": 4.69}, "below_conduction_band_in_HSE06_eV": -0.02, "below_conduction_band_in_PBE0_eV": 0.31}], "parts_alone": {"Hf_Al": {"stable_charges_in_HSE06": [1], "charge_transition_levels": []}}, "states": [{"method": "HSE06", "charge": 2, "stable_for_fermi_levels_eV": [0.0, 4.9], "net_spin_μB": 0, "structure": "One Hf lies on a 6-fold site of Al, with 6 O at 2.00 to 2.02 Å. One Hf lies on a 6-fold site of Al, with 6 O at 2.00 to 2.02 Å. Those two atoms are 3.89 Å apart.", "energy_eV": {"HSE06": -30373.929}, "of_which_Kumagai_Oba_correction_eV": 1.032, "nearest_atoms": ["Hf 1.38 0.80 -1.12", "Hf -1.38 -0.80 1.12", "O 2.94 1.31 -2.25", "O -2.61 -1.89 2.26", "O -0.24 0.42 0.00", "O 0.13 1.75 -2.39", "O -2.96 -0.12 0.07", "O 1.59 2.51 -0.07", "O -1.58 0.76 2.39", "O -1.11 -2.32 -0.18", "O 0.26 -1.44 2.12", "O 1.11 -0.95 -2.11", "O 2.56 -0.19 0.19", "La -1.35 -0.77 4.48", "La 1.34 0.79 -4.48", "La 1.36 3.98 -2.23", "La -4.13 0.81 2.23", "La -4.12 -2.38 -0.02", "La 4.12 2.38 0.02", "La -1.32 -4.00 2.22", "La 4.13 -0.86 -2.22", "La 1.42 0.83 2.31", "La -1.43 -0.81 -2.31", "La 1.42 -2.46 0.00", "La -1.44 2.50 0.00"]}, {"method": "HSE06", "charge": 1, "stable_for_fermi_levels_eV": null, "net_spin_μB": 1, "structure": "One Hf lies on a 6-fold site of Al, with 6 O at 2.02 to 2.09 Å. One Hf lies on a 6-fold site of Al, with 6 O at 2.01 to 2.09 Å. Those two atoms are 3.56 Å apart. Its largest moments, in μB, are 0.17 on Hf, 0.15 on Hf, 0.14 on O, 0.14 on La and 0.11 on La.", "energy_eV": {"HSE06": -30368.719}, "of_which_Kumagai_Oba_correction_eV": 0.461}, {"method": "HSE06", "charge": 0, "stable_for_fermi_levels_eV": [4.9, 5.37], "net_spin_μB": 0, "structure": "One O lies between the sites, with 2 Hf at 2.02 Å, 2 La at 2.28 to 2.31 Å and 5 O at 2.46 to 2.87 Å. One Hf lies on a 6-fold site of Al, with 6 O at 2.02 to 2.16 Å. One Hf lies on a 6-fold site of Al, with 6 O at 2.02 to 2.16 Å. A 6-fold site of O is empty, 1.02 Å from the O, 1.69 Å from the Hf and 1.68 Å from the Hf.", "energy_eV": {"HSE06": -30364.128}, "of_which_Kumagai_Oba_correction_eV": 0, "nearest_atoms": ["O 0.00 0.67 0.47", "Hf 1.22 0.42 -1.12", "Hf -1.16 -0.96 0.81", "O 2.65 -0.55 -0.08", "O -2.73 -0.37 -0.32", "O 0.26 -1.62 2.10", "O -0.05 1.50 -2.28", "O 1.22 -1.05 -2.59", "O -1.17 -2.84 -0.08", "O -1.71 0.53 2.24", "O 1.77 2.25 -0.19", "O 2.82 1.11 -2.39", "O -2.61 -2.01 2.01", "La -1.48 2.28 -0.18", "La 1.50 0.60 2.22", "O 0.09 2.80 2.08", "La -1.34 -1.13 -2.49", "La 1.38 -2.76 -0.20", "Al -1.33 2.09 3.16", "Al 1.39 3.65 0.96", "La -1.32 -1.03 4.23", "La -3.99 -2.63 -0.16", "La 4.05 -1.06 -2.37", "La 1.38 3.63 -2.33", "La 1.39 0.49 -4.56", "La -1.32 -4.17 2.04"], "next_state_found": {"method": "HSE06", "higher_by_eV": {"HSE06": 0.03}, "net_spin_μB": 0, "structure": "One O lies between the sites, with 2 Hf at 2.02 Å, 2 La at 2.28 to 2.31 Å and 5 O at 2.45 to 2.88 Å. One Hf lies on a 6-fold site of Al, with 6 O at 2.02 to 2.16 Å. One Hf lies on a 6-fold site of Al, with 6 O at 2.02 to 2.15 Å. A 6-fold site of O is empty, 1.25 Å from the O, 1.69 Å from the Hf and 1.69 Å from the Hf."}}, {"method": "HSE06", "charge": -1, "stable_for_fermi_levels_eV": [5.37, 5.46], "net_spin_μB": 1, "structure": "One O lies between the sites, with 2 Hf at 2.02 to 2.03 Å, 2 La at 2.24 to 2.29 Å and 4 O at 2.44 to 2.85 Å. One Hf lies 0.30 Å from a 6-fold site of Al, with 6 O at 2.02 to 2.24 Å. One Hf lies 0.30 Å from a 6-fold site of Al, with 6 O at 2.03 to 2.25 Å. A 6-fold site of O is empty, 1.15 Å from the O, 1.61 Å from the Hf and 1.60 Å from the Hf. Its largest moments, in μB, are 0.17 on Hf, 0.16 on Hf, 0.13 on La and 0.10 on La.", "energy_eV": {"HSE06": -30358.756}, "of_which_Kumagai_Oba_correction_eV": -0.333, "nearest_atoms": ["O 0.04 0.72 0.56", "Hf 1.14 0.37 -1.11", "Hf -1.12 -0.93 0.73", "O 2.67 -0.53 -0.08", "O 0.24 -1.68 2.08", "O -2.88 -0.42 -0.20", "O 0.06 1.53 -2.43", "O 1.20 -1.12 -2.55", "O -1.19 -2.80 -0.18", "O -1.70 0.47 2.24", "O 1.76 2.26 -0.26", "O 2.85 1.04 -2.40", "La 1.53 0.52 2.23", "O -2.57 -2.09 2.01", "La -1.50 2.20 -0.27", "O 0.13 2.78 2.12", "La -1.37 -1.15 -2.49", "La 1.39 -2.74 -0.21", "Al 1.38 3.61 0.93", "Al -1.33 2.06 3.12", "La 1.37 0.46 -4.55", "La -1.33 -1.07 4.17", "La -3.99 -2.65 -0.17", "La 1.38 3.60 -2.35", "La 4.04 -1.09 -2.37", "La -1.31 -4.17 2.00"], "next_state_found": {"method": "HSE06", "higher_by_eV": {"HSE06": 0.03}, "net_spin_μB": 1, "structure": "One O lies between the sites, with 2 Hf at 2.02 to 2.03 Å, 2 La at 2.25 to 2.29 Å and 4 O at 2.43 to 2.85 Å. One Hf lies 0.30 Å from a 6-fold site of Al, with 6 O at 2.03 to 2.25 Å. One Hf lies on a 6-fold site of Al, with 6 O at 2.02 to 2.24 Å. A 6-fold site of O is empty, 1.38 Å from the O, 1.60 Å from the Hf and 1.61 Å from the Hf. Its largest moments, in μB, are 0.18 on Hf, 0.16 on Hf, 0.13 on La and 0.10 on La."}}, {"method": "HSE06", "charge": -2, "stable_for_fermi_levels_eV": null, "net_spin_μB": 0, "structure": "One O lies between the sites, with 2 Hf at 2.06 Å, 2 La at 2.22 to 2.23 Å and 3 O at 2.43 to 2.51 Å. One Hf lies 0.36 Å from a 6-fold site of Al, with 6 O at 2.06 to 2.32 Å. One Hf lies 0.37 Å from a 6-fold site of Al, with 6 O at 2.06 to 2.32 Å. A 6-fold site of O is empty, 1.31 Å from the O, 1.54 Å from the Hf and 1.54 Å from the Hf.", "energy_eV": {"HSE06": -30353.269}, "of_which_Kumagai_Oba_correction_eV": -0.536}], "search": {"charges_tried": [-4, -3, -2, -1, 0, 1, 2], "r2SCAN_relaxations_in_the_small_cell": 312, "r2SCAN_relaxations_in_the_main_cell": 38, "HSE06_relaxations": 11}, "host_crystal": {"lattice": "relaxed in r²SCAN", "primitive_cell_Å": ["-2.6840 1.5496 4.3700", "-2.6840 -1.5496 -4.3700", "0.0000 -3.0992 4.3700"], "atoms_Å": ["La -2.6840 -1.5496 -1.0925", "La -2.6840 -1.5496 5.4625", "Al 0.0000 0.0000 0.0000", "Al -2.6840 -1.5496 2.1850", "O -2.8458 0.0000 3.2775", "O -2.5221 -3.0992 1.0925", "O -3.9450 -2.4646 3.2775", "O -1.4229 -0.6346 1.0925", "O -1.2610 -2.1842 3.2775", "O -4.1069 -0.9150 1.0925"], "static_permittivity_in_r2SCAN_xx_yy_zz": [25.7, 25.7, 28.8], "supercells": {"small": {"atoms": 80, "nearest_image_Å": 10.7}, "main": {"atoms": 160, "nearest_image_Å": 13.1, "matrix": [[-1, 1, -1], [-1, 1, 3], [3, 1, -1]], "k_point": [0.23, -0.23, -0.25]}, "large": {"atoms": 330, "nearest_image_Å": 16.1}}}, "notes_on_the_results": {"notes_with_values_in_HSE06_unless_they_name_another_method": ["Hf_Al–Hf_Al(0) has more of the host's atoms off their sites than at +2, so its further carriers may be held by the rearranged host as much as by the defect.", "Hf_Al–Hf_Al(-1) has more of the host's atoms off their sites than at +2, so its further carriers may be held by the rearranged host as much as by the defect.", "Hf_Al–Hf_Al(-2) has more of the host's atoms off their sites than at +2, so its further carriers may be held by the rearranged host as much as by the defect."]}, "run_times": ["search of many r²SCAN relaxations, four at a time, in the small cell, 9 runs (80 atoms): 687 to 1,895 s each on 16 vCPUs (AMD EPYC).", "r²SCAN relaxation, in the main cell, 41 runs: 46 to 459 s each on 8 vCPUs (AMD EPYC, Intel Xeon).", "HSE06 band edges, in the primitive cell (10 atoms): 12 s on 32 vCPUs (AMD EPYC).", "r²SCAN band edges, in the primitive cell, 2 runs (10 atoms): 6 to 11 s each on 32 vCPUs (AMD EPYC).", "HSE06 relaxation, in the main cell, 12 runs: 6 to 15 s each on one H100.", "r²SCAN relaxation, in the large cell, 5 runs: 5 to 12 s each on one H100.", "PBE0 relaxation, in the main cell, 5 runs: 6 to 12 s each on one H100.", "PBE0 band edges, in the primitive cell (10 atoms): 12 s on 32 vCPUs (AMD EPYC).", "HSE06 band edges, in the primitive cell (10 atoms): 35 s on 16 vCPUs (Intel Xeon).", "PBE0 band edges, in the primitive cell (10 atoms): 26 s on 16 vCPUs (Intel Xeon)."]}